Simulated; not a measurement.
{"formula": "CsKSiO3", "space_group": "P-1", "property": "Bader charges", "method": {"name": "r²SCAN, with Bader's analysis of the density", "program": "our DFT code", "known_error": "In our tests on over 100 crystals, our DFT code's and VASP's mean charges of an element differed by 0.01 e in the median, and by about 0.3 e at most, in perchlorates, where our DFT code's match a calculation with all the electrons."}, "notes": ["Sites are numbered by element in the order of the structure's list, and are given only where an element's atoms differ by 0.05 e or more.", "A Bader charge is not an oxidation state: in a salt it's usually smaller, and in an alloy it also counts how the atoms share the space.", "Our own script averages the atoms' charges, and gives any maximum of the density on a bond between two like atoms of a non-metal or metalloid to those atoms.", "The remaining notes are on the crystal's structure and ground state.", "The gap in r²SCAN is typically 20 to 30% too narrow, by our tests."], "values": {"mean_charges_e": {"Cs": 0.86, "K": 0.86, "Si": 3.26, "O": -1.66}, "charges_of_unlike_sites_e": {"O1": -1.64, "O2": -1.7, "O3": -1.64}, "mean_basin_volumes_Å3": {"Cs": 34.1, "K": 19.9, "Si": 3.1, "O": 18.5}}, "structure": {"cell": {"a": 6.174, "b": 6.412, "c": 6.847, "alpha": 78.12, "beta": 69.4, "gamma": 62.77}, "sites": [["Cs", "2i", 0.2017, 0.4059, 0.2069], ["K", "2i", 0.4489, 0.7827, 0.3474], ["Si", "2i", 0.1285, 0.9387, 0.8202], ["O", "2i", 0.1678, 0.1236, 0.6326], ["O", "2i", 0.186, 0.9776, 0.0355], ["O", "2i", 0.2686, 0.6698, 0.7629]], "relaxed_in": "r²SCAN", "starting_structure": "a calculated one from the Open Quantum Materials Database"}, "ground_state": {"method": "r²SCAN", "program": "our DFT code", "energy_above_hull_meV_per_atom": 28, "magnetic_order": "none"}, "run_times": {"this_property": ["Our DFT code, r²SCAN single point with Bader charges (12 atoms, 180 k-points): 12 s on 16 vCPUs (Intel Xeon)."]}}